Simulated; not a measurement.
{"formula": "Mg4HfAu5", "space_group": "P4/mmm", "property": "orbital make-up of the electronic states", "method": {"name": "r²SCAN, with Löwdin's projections of the states", "program": "our DFT code", "known_error": "In our tests on 61 crystals, our DFT code and VASP agreed within 0.05 eV on a centre and 1 point on a share nine times in ten, but another choice of orbitals often changes a share by 10 to 60% of itself, and typically moves a centre by 0.1 eV, or by 0.3 for an early metal's d and 0.7 for a metal's p."}, "notes": ["Our DFT code projects the states on free atoms' orbitals, made orthogonal by Löwdin's method, and our own script averages over energy, so counts and shares are approximate.", "A shell's centre is the mean energy of the middle 80% of its filled states, over all its element's atoms, and its marks are the means around their 10% and 90% points. Its count includes its share of the bonds, so a formally empty shell has one too.", "Energies are from the Fermi level, and states are counted down to −12 eV, or −17 for Hf 5d. A shell may have gaps between its marks, so its centre is a mean and needn't be a level. Weight in a distant band can pull a mark far out, and the centre too.", "Densities of states are of both spins, and are converged to about 5%, except beside narrow peaks and in dips. Those at the Fermi level are averaged over about 0.1 eV, so beside a steep edge they take in its tail.", "These states are calculated without spin–orbit coupling, which would split Au 5d and Hf 5d.", "The remaining notes are on the crystal's structure and ground state.", "r²SCAN can give a metal moments that are too large, or that the real one lacks, and can choose the wrong order."], "caution": "Some of these results are doubtful; see the notes after them.", "values": {"filled_shells": {"Hf 5d": {"electrons_per_atom": 3.2, "centre_eV": -2.72, "lower_mark_eV": -6.2, "upper_mark_eV": -0.3}, "Au 5d": {"electrons_per_atom": 9.8, "centre_eV": -5.15, "lower_mark_eV": -6.2, "upper_mark_eV": -3.9}}, "states_at_the_fermi_level_per_eV_per_atom": 0.34, "mean_states_per_eV_per_atom_in_ranges_from_the_fermi_level": {"−1.5 to 0 eV": 0.36, "−0.3 to 0 eV": 0.35, "0 to 0.3 eV": 0.34, "0 to 1.5 eV": 0.35}, "shares_at_the_fermi_level_percent": {"Hf 5d": 29, "Au 5d": 9, "the rest": 62}, "states_at_the_fermi_level_per_eV_per_atom_of_its_element": {"Hf 5d": 1.0, "Au 5d": 0.063}}, "structure": {"cell": {"a": 3.237, "c": 17.048}, "sites": [["Mg", "2g", 0, 0, 0.2075], ["Mg", "2g", 0, 0, 0.4027], ["Hf", "1a", 0, 0, 0], ["Au", "1d", 0.5, 0.5, 0.5], ["Au", "2h", 0.5, 0.5, 0.1065], ["Au", "2h", 0.5, 0.5, 0.3053]], "relaxed_in": "r²SCAN", "starting_structure": "a calculated one from the Alexandria database"}, "ground_state": {"method": "r²SCAN", "program": "our DFT code", "energy_above_hull_meV_per_atom": 19, "magnetic_order": "ferromagnetic", "kind_of_order_is_decided_in_this_method": false}, "notes_on_the_results": {"notes": ["Within 1.5 eV of the Fermi level the density of states, per eV and atom and averaged over about 0.1 eV, is highest (0.41) at −0.70 eV. Within 1.5 eV of the Fermi level it is lowest (0.29) at the lower end of that range.", "The rest of the states lies in shells that aren't named, such as most elements' outer s, or in no orbital, as between the atoms. At the Fermi level it is so large that the named shells are a poor description. Most metals' empty p shells aren't projected on, so their neighbours' counts and shares take in part of that weight.", "The remaining notes are on the crystal's structure and ground state.", "The magnetic order is undecided, since the lowest states are too close to rank with confidence."]}, "run_times": {"this_property": ["Our DFT code, r²SCAN single point with density of states, 3 runs (10 atoms, 1,600-point k-mesh for the density of states, spin-polarised): from 44 s (363 k-points) to 97 s (1,156 k-points) on 16 vCPUs (AMD EPYC), summing to 3.5 min."]}}